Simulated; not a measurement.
{"formula": "Cr4O(PO4)2", "space_group": "P2_1/c", "property": "relaxed structure and formation energy", "method": {"name": "r²SCAN+U (U = 1 eV on Cr)", "program": "dft", "known_error": "On oxides and halides with a U in our tests, it missed measured formation enthalpies by 0.03 eV per atom and volumes by 1% on average. Its competing phases and elements may have used any of our builds. Put on one zero, their energies agreed within 0.13 meV per atom in nine of ten, but about one magnetic run in fifty ended in another state."}, "notes": ["A learned potential took the relaxation's first steps, and DFT finished it. No distortion of lower symmetry was looked for, except any that an order of spins or orbitals brings, so the crystal may be unstable against one.", "The hull is built from a list of measured and predicted phases of these elements, in the same method. Most of those were relaxed by a learned potential and then loosely by DFT, which in a few left the potential's cell as it was.", "The energies of the metals with a U, and of O₂, F₂ and Cl₂, each have a shift that is fitted to measured formation enthalpies.", "A label such as Cr1 counts that element's sites, in the structure's order.", "The formation energy is relative to Cr's fitted energy, black P (measured enthalpies usually start from red P or else from white P, which lies higher) and O₂'s fitted energy.", "In our tests on oxides, the gap in r²SCAN with a U missed measured ones by 0.5 eV on average, and was about as often too wide as too narrow.", "r²SCAN+U can choose the wrong magnetic order, or give one to a crystal that really has none."], "caution": "Some of these results are doubtful; see the notes after them.", "structure": {"cell": {"a": 6.38, "b": 11.951, "c": 9.461, "beta": 105.73}, "sites": [["Cr", "4e", 0.0413, 0.1369, 0.3162], ["Cr", "4e", 0.2838, 0.1104, 0.7537], ["Cr", "4e", 0.311, 0.5997, 0.453], ["Cr", "4e", 0.4176, 0.6116, 0.1005], ["P", "4e", 0.2144, 0.1787, 0.0863], ["P", "4e", 0.2546, 0.6197, 0.8055], ["O", "4e", 0.0192, 0.1062, 0.1003], ["O", "4e", 0.0193, 0.6475, 0.7305], ["O", "4e", 0.1436, 0.2075, 0.5182], ["O", "4e", 0.2527, 0.5571, 0.2368], ["O", "4e", 0.275, 0.5151, 0.908], ["O", "4e", 0.3313, 0.2043, 0.2546], ["O", "4e", 0.3578, 0.1096, 0.0146], ["O", "4e", 0.3712, 0.7101, 0.9153], ["O", "4e", 0.3801, 0.6025, 0.6874]], "relaxed_in": "r²SCAN+U (U = 1 eV on Cr)", "before_relaxation": {"source": "a calculated one from the Materials Project", "space_group": "P2_1/c", "cell": {"a": 6.536, "b": 12.07, "c": 9.599, "beta": 105.05}, "sites": [["Cr", "4e", 0.0417, 0.1311, 0.3089], ["Cr", "4e", 0.2743, 0.1169, 0.7465], ["Cr", "4e", 0.3187, 0.601, 0.4638], ["Cr", "4e", 0.4278, 0.6106, 0.111], ["P", "4e", 0.2065, 0.1756, 0.0759], ["P", "4e", 0.2612, 0.6249, 0.8158], ["O", "4e", 0.0101, 0.1074, 0.0881], ["O", "4e", 0.0316, 0.6543, 0.7419], ["O", "4e", 0.1506, 0.2096, 0.509], ["O", "4e", 0.2546, 0.5546, 0.2432], ["O", "4e", 0.2778, 0.517, 0.9111], ["O", "4e", 0.3193, 0.1995, 0.2435], ["O", "4e", 0.3486, 0.1032, 0.0078], ["O", "4e", 0.3719, 0.7129, 0.9283], ["O", "4e", 0.3893, 0.6118, 0.6994]]}}, "values": {"formation_energy_eV_per_atom": -2.156, "energy_above_hull_meV_per_atom": 138, "band_gap_eV": 1.71, "gap_is_direct": true, "least_direct_gap_eV": 1.71, "density_g_per_cm3": 3.96, "volume_Å3_per_atom": 11.57, "magnetic_order": "antiferromagnetic", "kind_of_order_is_decided_in_this_method": true, "net_moment_μB_per_formula_unit": 0.0, "dimensions_of_bonding": 3, "is_polar": false, "nearest_neighbours_Å": {"P–O": 1.51, "Cr–O": 1.98}, "neighbours": {"Cr1, Cr2 and Cr3": "6 O at 2.01 to 2.62 Å", "Cr4": "5 O (4 at 1.98 to 2.14 and 1 at 2.50 Å) [distorted CrO₅ trigonal bipyramid]", "P1 and P2": "4 O at 1.51 to 1.59 Å", "O1 and O9": "1 P at 1.55 Å and 2 Cr at 2.03 to 2.14 Å", "O2, O3 and O8": "1 P at 1.51 to 1.54 Å and 2 Cr (1 at 2.03 to 2.07 and 1 at 2.35 to 2.62 Å)", "O4": "4 Cr (1 at 1.98, 1 at 2.01 and 2 at 2.04 Å)", "O5 and O6": "1 P at 1.57 to 1.59 Å and 3 Cr at 2.12 to 2.50 Å", "O7": "1 P at 1.52 Å and 3 Cr (1 at 2.05, 1 at 2.38 and 1 at 2.57 Å)"}, "shortest_distances_of_other_pairs_Å": {"Cr–P": 2.7, "Cr–Cr": 2.94}, "lowest_mixture_of_other_formulas": [{"formula": "CrPO4", "space_group": "Imma", "share_of_atoms": 0.48, "formation_energy_eV_per_atom": -2.47, "structure_is_from": "the Materials Project"}, {"formula": "Cr2O3", "space_group": "R-3c", "share_of_atoms": 0.467, "formation_energy_eV_per_atom": -2.375, "structure_is_from": "the Materials Project"}, {"formula": "P", "share_of_atoms": 0.053}], "energy_above_that_mixture_meV_per_atom": 138}, "notes_on_the_results": {"notes": ["Through their 6 O, Cr1 and Cr2 each share edges with 3 Cr and 1 P, and corners with 4 Cr (Cr–O–Cr 108 to 144°) and 3 P. Through its 6 O, Cr3 shares edges with 4 Cr, and corners with 2 Cr (Cr–O–Cr 114 to 126°) and 5 P. Through its 5 O, Cr4 shares edges with 2 Cr and 1 P, and corners with 6 Cr (Cr–O–Cr 108 to 144°) and 2 P. Through its 4 O, P1 shares edges with 2 Cr, and corners with 6 Cr. Through its 4 O, P2 shares an edge with 1 Cr, and corners with 7 Cr.", "No other structure of this formula was found to lie lower.", "Occupations of the d shells' natural orbitals, out of 1 for each spin, with U = 1 eV on Cr: Cr1, majority 0.99 × 2, 0.98, 0.95, 0.21 and minority 0.15, 0.08, 0.06, 0.05, 0.04; Cr2, majority 0.99 × 2, 0.98, 0.96, 0.22 and minority 0.15, 0.08, 0.06, 0.05, 0.03; Cr3, majority 0.99 × 2, 0.98, 0.96, 0.21 and minority 0.15, 0.08, 0.05, 0.04 × 2; Cr4, majority 0.99, 0.98 × 2, 0.95, 0.23 and minority 0.15, 0.07, 0.06, 0.05, 0.03.", "The electrons with a U may settle in several states, and this is the lowest that a search found in this cell.", "The band gap is direct, at the zone-boundary point k = (0.5, 0, 0). Here k is in the reciprocal axes of the conventional cell."]}, "run_times": {"relaxation_and_ground_state": ["The learned potential PET-OMat, first guess at the structure, which DFT may not use (60 atoms): 15 s on 4 vCPUs (AMD EPYC).", "r²SCAN+U single point, 3 runs (60 atoms, 12 k-points, spin-polarised): from 84 s (light settings) to 2.0 min on 4 vCPUs (Intel Xeon), summing to 5.2 min.", "r²SCAN+U single point, 2 runs (60 atoms, spin-polarised): 5 s (60 k-points) and 7 s (72 k-points) on one H100 GPU.", "r²SCAN+U single point, 2 runs (60 atoms, spin-polarised): 25 s (12 k-points, light settings) and 82 s (72 k-points) on 16 vCPUs (AMD EPYC).", "r²SCAN+U search for the lowest filling of the orbitals, 2 runs (60 atoms, 6 k-points, spin-polarised, light settings): 2.9 to 7.2 min each on 4 vCPUs (Intel Xeon).", "r²SCAN+U relaxation (60 atoms, 12 k-points, spin-polarised, 7 steps): 2.3 min on 4 vCPUs (AMD EPYC 9R45).", "r²SCAN+U relaxation, 2 runs (60 atoms, 12 k-points, spin-polarised, 8 steps): 71 to 89 s each on 16 vCPUs (AMD EPYC).", "r²SCAN+U single point, 75 runs (spin-polarised): from 11 s (60 atoms, 12 k-points, light settings) to 91 s (120 atoms, 36 k-points) on 16 vCPUs, summing to 32 min.", "r²SCAN+U relaxation (120 atoms, 12 k-points, spin-polarised, 7 steps): 2.3 min on 16 vCPUs (Intel Xeon).", "r²SCAN+U single point with band energies (60 atoms, 72 k-points, bands at 68 k-points, spin-polarised): 9.2 min on 16 vCPUs (AMD EPYC).", "r²SCAN+U single point with band energies (60 atoms, 72 k-points, bands at 32 k-points, spin-polarised): 8 s on one H100 GPU.", "Together these used 14 vCPU-hours and 21 s of an H100."]}}